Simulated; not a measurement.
{"formula": "Ca2Cu3InGe4", "space_group": "P-4m2", "property": "relaxed structure and formation energy", "method": {"name": "r²SCAN", "program": "dft", "known_error": "On alloys and other crystals with few anions or none in our tests, it missed measured formation enthalpies by 0.05 eV per atom and volumes by 1.5% on average. Its competing phases and elements may have used any of our builds. Put on one zero, their energies agreed within 0.13 meV per atom in nine of ten, but about one magnetic run in fifty ended in another state."}, "notes": ["A learned potential took the relaxation's first steps, and DFT finished it. No distortion of lower symmetry was looked for, except any that an order of spins or orbitals brings, so the crystal may be unstable against one.", "The hull is built from a list of measured and predicted phases of these elements, in the same method. Most of those were relaxed by a learned potential and then loosely by DFT, which in a few left the potential's cell as it was.", "In our tests the cohesive energies of 22 transition metals missed by 0.4 eV per atom on average, and a compound carries its elements' errors in proportion.", "The states at the Fermi level are averaged over about 0.1 eV.", "A label such as Cu1 counts that element's sites, in the structure's order.", "The formation energy is relative to fcc Ca, fcc Cu, tetragonal In and diamond Ge.", "Our list of phases has no other structure of this formula, so none was compared."], "structure": {"cell": {"a": 4.132, "c": 10.898}, "sites": [["Ca", "2g", 0, 0.5, 0.2638], ["Cu", "1a", 0, 0, 0], ["Cu", "2g", 0, 0.5, 0.6286], ["In", "1b", 0.5, 0.5, 0], ["Ge", "1c", 0.5, 0.5, 0.5], ["Ge", "1d", 0, 0, 0.5], ["Ge", "2g", 0, 0.5, 0.8465]], "relaxed_in": "r²SCAN", "before_relaxation": {"source": "a calculated one from the Alexandria database", "space_group": "P-4m2", "cell": {"a": 4.168, "c": 11.044}, "sites": [["Ca", "2g", 0, 0.5, 0.262], ["Cu", "1a", 0, 0, 0], ["Cu", "2g", 0, 0.5, 0.6295], ["In", "1b", 0.5, 0.5, 0], ["Ge", "1c", 0.5, 0.5, 0.5], ["Ge", "1d", 0, 0, 0.5], ["Ge", "2g", 0, 0.5, 0.8463]]}}, "values": {"formation_energy_eV_per_atom": -0.358, "energy_above_hull_meV_per_atom": 44, "cohesive_energy_eV_per_atom": 3.73, "band_gap_eV": 0.0, "states_at_fermi_level_per_eV_per_atom": 0.23, "unenhanced_sommerfeld_coefficient_mJ_per_K2_per_mol_of_atoms": 0.55, "density_g_per_cm3": 6.03, "volume_Å3_per_atom": 18.61, "magnetic_order": "none", "dimensions_of_bonding": 3, "is_polar": false, "nearest_neighbours_Å": {"Cu–Ge": 2.37, "In–Ge": 2.66, "Ca–Cu": 3.15}, "neighbours": {"Ca": "6 Cu (4 at 3.15 and 2 at 3.54 Å), 8 Ge (4 at 3.16 and 4 at 3.30 Å) and 2 In at 3.54 Å", "Cu1": "4 Ge at 2.66 Å, 4 In at 2.92 Å and 4 Ca at 3.54 Å", "Cu2": "5 Ge (1 at 2.37 and 4 at 2.50 Å) and 4 Ca at 3.15 Å", "In": "4 Ge at 2.66 Å, 4 Cu at 2.92 Å and 4 Ca at 3.54 Å", "Ge1 and Ge2": "4 Cu at 2.50 Å, 4 Ge at 2.92 Å and 4 Ca at 3.30 Å [distorted cuboctahedron]", "Ge3": "3 Cu (1 at 2.37 and 2 at 2.66 Å), 2 In at 2.66 Å and 4 Ca at 3.16 Å"}, "lowest_mixture_of_other_formulas": [{"formula": "CaCu2Ge2", "space_group": "I4/mmm", "share_of_atoms": 0.75, "formation_energy_eV_per_atom": -0.414, "structure_is_from": "the Materials Project"}, {"formula": "CaIn2Ge2", "space_group": "P-3m1", "share_of_atoms": 0.25, "formation_energy_eV_per_atom": -0.368, "structure_is_by_analogy": true}], "energy_above_that_mixture_meV_per_atom": 44}, "notes_on_the_results": {"notes": ["No lower state came from starting with parallel spins."]}, "run_times": {"relaxation_and_ground_state": ["The learned potential PET-MAD, first guess at the structure, which DFT may not use (10 atoms): 14 s on 4 vCPUs (Intel Xeon).", "r²SCAN single point, 5 runs (10 atoms): from 12 s (64 k-points, spin-polarised) to 34 s (196 k-points, spin-polarised, light settings) on 4 vCPUs, summing to 1.9 min.", "r²SCAN relaxation (10 atoms, 196 k-points, 6 steps): 24 s on 4 vCPUs (AMD EPYC).", "r²SCAN single point with band energies (10 atoms, 256 k-points, bands at 126 k-points): 11 s on 16 vCPUs (AMD EPYC).", "Together these used 13 vCPU-minutes."]}}